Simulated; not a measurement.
{"material": "amorphous Y₈₇Ta₁₃ oxide", "family": "amorphous high-κ oxides", "design": {"base": "Y", "second": "Ta", "second_percent": 13, "third": null, "third_percent": 0, "fourth": null, "fourth_percent": 0, "nitrogen": 0}, "nominal_atomic_percent": {"O": 61.98, "Ta": 4.94, "Y": 33.08}, "method": "One cell of this glass, which learned potentials quenched from the melt and DFT then relaxed. One cell's values scatter about the glass's. Springs kept the hot anions from pairing. So fast a quench leaves more disorder than a real glass has, and the composition may really crystallise or unmix. VASP then calculated the cells in r²SCAN+rVV10 at one k-point, without spin. A cell counts as relaxed if no force is over 0.15 eV/Å. A learned potential proposes how the ions follow a strain or a field, and directions in which it slides are pinned. That can leave one cell's modulus a fifth too high. The moduli are Voigt's averages, an upper bound. Neighbours are counted within 1.32 times the cation's usual distance to its three nearest anions, and their means are over the cations. The mean bond length averages each kind of bond's median. The formation energy is from the elements' crystals and molecules, whose runs had their own cutoff and k-meshes, with no correction. The electrons' responses are plain r²SCAN's. The spectrum is of independent electrons on a finer mesh, with the empty bands raised by HSE06's shift. Tauc's line is fitted where α is 30,000 to 200,000 per cm, and no gap is given where it ends well below the cells' lowest transitions. The index is at 633 nm, from ε∞ in a finite field, with that spectrum's dispersion.", "check_against_measurements": {"summary": "Against measurements on dense films and bulk glasses of oxides and oxynitrides, this method's mean error, and its root-mean-square error in a change, were: density 1% low and 5% (45 cases); Young's modulus 18% low and 21% (29 cases); index 1% high and 3% (34 cases); dielectric constant κ 3% low and 37% (76 cases); Tauc gap 13% low and 23% (31 cases, and 1 with no value). Over amorphous materials of all sorts, they were 1% high and 2% for 50 bond lengths, and 1% high and 13% for 53 coordination numbers. No formation energy or thermal conductivity was compared.", "properties": {"density": {"bar": "met", "least_change_taken_as_resolved": "12%"}, "Young's modulus": {"bar": "missed, with an error in a change of 21% (23% among films), against a bar of 11% and 64% for predicting no change", "least_change_taken_as_resolved": "26%"}, "refractive index": {"bar": "missed, with an error in a change of 4.1% among films, against a bar of 3.5% and 19% for predicting no change", "least_change_taken_as_resolved": "7%"}, "dielectric constant κ": {"bar": "missed, with an error in a change of 37% (45% among films), against a bar of 15% and 90% for predicting no change", "least_change_taken_as_resolved": "57%"}, "Tauc gap": {"bar": "missed, with an error in a change of 23%, against a bar of 9% and 39% for predicting no change", "least_change_taken_as_resolved": "26%"}, "mean bond length": {"bar": "missed, with an error in a change of 2.7% among films, against a bar of 2% and 22% for predicting no change", "least_change_taken_as_resolved": "4%"}, "mean coordination number": {"bar": "missed, with an error in a change of 13% (15% among films), against a bar of 10% and 69% for predicting no change", "least_change_taken_as_resolved": "17%"}}}, "atoms_in_the_cell": {"O": 62, "Ta": 5, "Y": 33}, "density_g_per_cm3": 5.646, "youngs_modulus_gpa": 99.974, "mean_coordination": 6.316, "mean_bond_length_angstrom": 2.259, "formation_energy_ev_per_atom": -3.711, "static_dielectric_constant": 19.955, "refractive_index": 2.011, "tauc_gap_ev": 5.082, "bulk_modulus_gpa": 87.991, "shear_modulus_gpa": 38.14, "electronic_dielectric_constant": 3.922, "hse06_gap_between_levels_at_gamma_ev": 4.74, "failures": [], "structure_from_the_learned_potential": {"cubic_cell_side_angstrom": 11.272, "positions_angstrom": {"O": [[8.708, 1.454, 1.425], [5.745, 1.86, 2.977], [1.494, 0.75, 7.739], [10.497, 3.902, 4.125], [10.059, 0.839, 7.706], [0.114, 1.083, 2.54], [7.817, 1.657, 10.092], [9.673, 6.977, 9.06], [3.334, 5.25, 1.685], [2.069, 3.467, 3.558], [3.221, 1.415, 1.571], [7.921, 3.381, 4.304], [8.103, 6.252, 6.637], [4.334, 9.583, 10.563], [10.995, 6.245, 6.423], [5.205, 4.96, 3.972], [4.65, 3.114, 8.773], [1.474, 3.387, 0.316], [3.672, 1.027, 5.147], [7.897, 4.789, 10.102], [0.204, 1.36, 5.39], [10.225, 4.465, 1.452], [7.716, 8.369, 4.233], [10.34, 8.611, 3.522], [0.017, 9.734, 9.313], [9.793, 9.182, 6.539], [5.66, 6.952, 10.314], [11.032, 3.407, 7.104], [5.352, 10.526, 1.643], [2.811, 3.973, 6.464], [1.789, 9.169, 7.072], [1.578, 10.364, 4.621], [6.979, 0.587, 7.383], [1.814, 3.028, 8.986], [5.226, 3.41, 0.671], [8.492, 0.473, 4.706], [1.427, 5.738, 8.446], [3.78, 8.543, 4.204], [2.112, 10.295, 1.13], [10.814, 1.605, 10.124], [7.737, 3.92, 1.545], [0.675, 6.073, 11.239], [2.036, 8.129, 9.921], [6.503, 9.001, 7.605], [10.59, 4.235, 9.746], [7.799, 6.924, 1.042], [5.095, 0.876, 10.753], [7.586, 9.793, 10.12], [7.891, 9.519, 1.919], [5.112, 7.551, 1.805], [3.203, 5.066, 10.252], [2.57, 0.607, 10.393], [10.547, 10.638, 0.557], [8.822, 6.135, 3.457], [8.256, 3.534, 7.072], [10.17, 7.795, 1.105], [5.492, 5.879, 7.318], [5.78, 10.442, 5.063], [1.989, 7.704, 1.672], [4.048, 11.016, 7.767], [1.608, 6.263, 4.019], [5.615, 2.869, 6.328]], "Ta": [[8.799, 7.95, 2.432], [0.22, 2.011, 8.337], [8.975, 4.315, 2.996], [3.809, 11.039, 0.59], [1.22, 4.7, 10.057]], "Y": [[0.171, 10.674, 6.405], [6.932, 7.094, 8.374], [9.478, 7.373, 5.391], [9.573, 11.246, 2.583], [9.64, 5.064, 7.822], [1.171, 4.909, 2.078], [3.555, 2.014, 7.091], [6.555, 1.6, 1.035], [3.866, 6.496, 3.362], [1.728, 1.261, 3.918], [4.196, 3.344, 2.729], [5.91, 10.7, 8.92], [9.178, 2.994, 11.119], [0.903, 1.04, 0.589], [3.577, 10.139, 5.748], [0.402, 7.748, 8.185], [7.741, 10.097, 6.149], [9.624, 6.137, 11.03], [6.356, 5.258, 0.373], [9.53, 2.283, 5.617], [3.408, 7.072, 0.073], [1.043, 4.603, 5.435], [2.423, 10.16, 8.997], [6.565, 4.753, 5.703], [6.207, 1.339, 4.929], [1.401, 8.453, 3.572], [9.484, 10.953, 9.892], [3.684, 5.078, 8.072], [3.598, 2.694, 10.652], [5.792, 9.185, 3.36], [0.604, 8.85, 0.22], [6.823, 2.598, 8.346], [6.365, 8.728, 0.271]]}}, "structure_relaxed_by_dft": {"cubic_cell_side_angstrom": 11.242, "positions_angstrom": {"O": [[8.695, 1.492, 1.474], [5.731, 1.854, 2.981], [1.502, 0.728, 7.712], [10.464, 3.873, 4.12], [10.028, 0.824, 7.664], [0.118, 1.033, 2.551], [7.793, 1.603, 10.073], [9.649, 6.964, 9.053], [3.341, 5.236, 1.673], [2.066, 3.477, 3.546], [3.195, 1.401, 1.598], [7.88, 3.336, 4.305], [8.087, 6.252, 6.625], [4.318, 9.549, 10.539], [10.968, 6.227, 6.398], [5.212, 4.953, 3.955], [4.64, 3.125, 8.76], [1.463, 3.376, 0.312], [3.684, 1.042, 5.132], [7.846, 4.73, 10.056], [0.246, 1.391, 5.39], [10.193, 4.435, 1.446], [7.688, 8.326, 4.215], [10.307, 8.609, 3.504], [0.041, 9.729, 9.272], [9.786, 9.139, 6.533], [5.638, 6.934, 10.27], [11.003, 3.399, 7.091], [5.341, 10.518, 1.639], [2.817, 3.975, 6.443], [1.798, 9.142, 7.038], [1.598, 10.35, 4.606], [6.984, 0.608, 7.367], [1.812, 3.015, 8.956], [5.208, 3.379, 0.678], [8.497, 0.443, 4.694], [1.409, 5.714, 8.406], [3.771, 8.524, 4.197], [2.087, 10.247, 1.114], [10.778, 1.603, 10.087], [7.693, 3.919, 1.531], [0.664, 6.063, 11.211], [2.026, 8.092, 9.871], [6.458, 9.001, 7.582], [10.544, 4.234, 9.732], [7.752, 6.907, 1.026], [5.066, 0.871, 10.719], [7.569, 9.746, 10.072], [7.849, 9.496, 1.917], [5.08, 7.553, 1.791], [3.19, 5.055, 10.225], [2.549, 0.607, 10.374], [10.489, 10.604, 0.536], [8.799, 6.092, 3.435], [8.241, 3.536, 7.052], [10.132, 7.757, 1.106], [5.488, 5.878, 7.298], [5.781, 10.42, 5.052], [1.967, 7.662, 1.664], [4.051, 11.011, 7.753], [1.609, 6.256, 4.012], [5.608, 2.878, 6.335]], "Ta": [[8.755, 7.913, 2.428], [0.229, 1.992, 8.305], [8.938, 4.26, 2.985], [3.786, 11.009, 0.595], [1.207, 4.69, 10.024]], "Y": [[0.183, 10.649, 6.367], [6.92, 7.105, 8.358], [9.46, 7.347, 5.366], [9.544, 11.187, 2.586], [9.624, 5.058, 7.806], [1.168, 4.926, 2.063], [3.55, 2.015, 7.083], [6.534, 1.582, 1.044], [3.856, 6.482, 3.356], [1.756, 1.262, 3.894], [4.189, 3.339, 2.733], [5.903, 10.711, 8.91], [9.146, 2.971, 11.091], [0.881, 1.032, 0.588], [3.588, 10.119, 5.739], [0.397, 7.734, 8.14], [7.729, 10.074, 6.147], [9.583, 6.099, 11.012], [6.307, 5.239, 0.366], [9.51, 2.264, 5.617], [3.402, 7.064, 0.064], [1.043, 4.574, 5.413], [2.421, 10.128, 8.976], [6.56, 4.755, 5.692], [6.209, 1.351, 4.932], [1.406, 8.446, 3.557], [9.451, 10.917, 9.828], [3.682, 5.084, 8.054], [3.575, 2.694, 10.633], [5.783, 9.168, 3.349], [0.581, 8.808, 0.2], [6.813, 2.634, 8.35], [6.343, 8.708, 0.267]]}}, "run_times": ["melt and quench on the learned potential PET-MAD-S 1.6 (with VASP's single points, to correct its pressure), 6 runs (100 atoms): 6,618 to 16,768 s each on 4 vCPUs (AMD EPYC).", "r²SCAN+rVV10 relaxation in VASP, 6 runs (100 atoms): 315 to 914 s each on 16 vCPUs (AMD EPYC, Intel Xeon).", "r²SCAN response to a field in VASP, 4 runs (100 atoms): 2,042 to 2,725 s each on 16 vCPUs (AMD EPYC, Intel Xeon).", "r²SCAN+rVV10 force constants in VASP, 4 runs (100 atoms): 308 to 1,225 s each on 16 vCPUs (AMD EPYC, Intel Xeon).", "r²SCAN+rVV10 elastic constants in VASP, 6 runs (100 atoms): 668 to 1,486 s each on 16 vCPUs (AMD EPYC, Intel Xeon).", "HSE06 levels in VASP, 4 runs (100 atoms): 251 to 461 s each on 16 vCPUs (AMD EPYC).", "r²SCAN optical spectrum in VASP, 4 runs (100 atoms): 594 to 2,013 s each on 16 vCPUs (AMD EPYC, Intel Xeon)."]}